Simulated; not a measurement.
{"formula": "TiAgIn", "space_group": "Cmcm", "property": "electric field gradients and quadrupole couplings", "method": {"name": "r²SCAN", "program": "dft", "known_error": "In our tests on 74 crystals, none a known magnet or with a U, 83 quadrupole couplings lay typically 10% from the measured ones, but small ones can be far off, and in four salts with nearly degenerate d orbitals Fe's Mössbauer splittings were mostly 1.6 to 3 times too large."}, "notes": ["The gradients are for atoms at rest. Vzz is the tensor's principal value of largest size. A coupling is the size of eQVzz/h, for the isotope's tabulated quadrupole moment Q (Stone, IAEA, INDC(NDS)-0833, 2021).", "Spin–orbit coupling is left out, which can move the gradients at and beside In. In our tests it moved some heavy elements' by next to nothing, and Bi's in Bi₂Se₃ by over half.", "The gradients are those of the magnetic state, whose order, uneven filling of the orbitals or slight distortion can give a site a gradient or an asymmetry that the structure's symmetry forbids. Where it makes a site's atoms differ, the largest is given. An NQR line leaves out the hyperfine field of that order, which would split it."], "caution": "Some of these results are doubtful; see the notes after them.", "structure": {"cell": {"a": 4.292, "b": 12.21, "c": 4.23}, "sites": [["Ti", "4c", 0, 0.0822, 0.25], ["Ag", "4c", 0, 0.7504, 0.25], ["In", "4c", 0, 0.4089, 0.25]], "relaxed_in": "r²SCAN", "starting_structure": "a calculated one from the Alexandria database"}, "values": {"sites": {"Ti": {"Vzz_1e21_V_per_m2": -1.88, "asymmetry": 0.93, "isotope": "49Ti", "quadrupole_coupling_size_MHz": 11.2, "highest_NQR_line_MHz": 2.18}, "Ag": {"Vzz_1e21_V_per_m2": 1.2, "asymmetry": 0.84}, "In": {"Vzz_1e21_V_per_m2": -11.2, "asymmetry": 0.83, "Vzz_axis": "along a", "isotope": "115In", "quadrupole_coupling_size_MHz": 208, "highest_NQR_line_MHz": 32.7}}}, "ground_state": {"method": "r²SCAN", "program": "dft", "energy_above_hull_meV_per_atom": 64, "magnetic_order": "antiferromagnetic"}, "notes_on_the_results": {"notes": ["By Löwdin's projections, In's p orbital along the axis of Vzz holds 1.03 electrons, and the two across it 0.86 each on average. These counts move charge from anions to cations, so they compare only between sites with like neighbours, and to about 0.03 electron. In our tests an imbalance of under 0.2 electron followed the gradient poorly.", "At Ti and Ag, a coarser mesh of k-points may change the gradient by up to a quarter, or by 0.04 × 10²¹ V/m² where it is small.", "Where the asymmetry is near 1, Vzz's sign and axis say little.", "The remaining notes are on the crystal's structure and ground state.", "Only some starts reach its moments, and DFT often gives such a metal moments that the real one lacks, so this one's may not be real.", "In its magnetic order, a distortion strains the crystal by up to 0.5%, which is averaged out in the structure that is given."]}, "run_times": {"this_property": ["r²SCAN single point with electric field gradients, 2 runs (12 atoms, spin-polarised): 18 s (384 k-points) and 37 s (810 k-points) on 16 vCPUs (AMD EPYC).", "r²SCAN single point (12 atoms, 384 k-points, spin-polarised): 30 s on 16 vCPUs (AMD EPYC).", "Together these used 23 vCPU-minutes."]}}